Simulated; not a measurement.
{"material": "amorphous Si₇₁Al₂₉ oxynitride with 31% N", "family": "silicate glasses and oxynitrides", "design": {"base": "Si", "second": "Al", "second_percent": 29, "third": null, "third_percent": 0, "fourth": null, "fourth_percent": 0, "nitrogen": 31}, "nominal_atomic_percent": {"Al": 11.13, "N": 19.1, "O": 42.52, "Si": 27.24}, "method": "One cell of this glass, which learned potentials quenched from the melt and DFT then relaxed. One cell's values scatter about the glass's. Springs kept the hot anions from pairing. So fast a quench leaves more disorder than a real glass has, and the composition may really crystallise or unmix. VASP then calculated the cells in r²SCAN+rVV10 at one k-point, without spin. A cell counts as relaxed if no force is over 0.15 eV/Å. A learned potential proposes how the ions follow a strain or a field, and directions in which it slides are pinned. That can leave one cell's modulus a fifth too high. The moduli are Voigt's averages, an upper bound. Neighbours are counted within 1.32 times the cation's usual distance to its three nearest anions, and their means are over the cations. The mean bond length averages each kind of bond's median. The formation energy is from the elements' crystals and molecules, whose runs had their own cutoff and k-meshes, with no correction. The electrons' responses are plain r²SCAN's. The spectrum is of independent electrons on a finer mesh, with the empty bands raised by HSE06's shift. Tauc's line is fitted where α is 30,000 to 200,000 per cm, and no gap is given where it ends well below the cells' lowest transitions. The index is at 633 nm, from ε∞ in a finite field, with that spectrum's dispersion.", "check_against_measurements": {"summary": "Against measurements on dense films and bulk glasses of oxides and oxynitrides, this method's mean error, and its root-mean-square error in a change, were: density 1% low and 5% (45 cases); Young's modulus 18% low and 21% (29 cases); index 1% high and 3% (34 cases); dielectric constant κ 3% low and 37% (76 cases); Tauc gap 13% low and 23% (31 cases, and 1 with no value). Over amorphous materials of all sorts, they were 1% high and 2% for 50 bond lengths, and 1% high and 13% for 53 coordination numbers. No formation energy or thermal conductivity was compared.", "properties": {"density": {"bar": "met", "least_change_taken_as_resolved": "12%"}, "Young's modulus": {"bar": "missed, with an error in a change of 21% (23% among films), against a bar of 11% and 64% for predicting no change", "least_change_taken_as_resolved": "26%"}, "refractive index": {"bar": "missed, with an error in a change of 4.1% among films, against a bar of 3.5% and 19% for predicting no change", "least_change_taken_as_resolved": "7%"}, "dielectric constant κ": {"bar": "missed, with an error in a change of 37% (45% among films), against a bar of 15% and 90% for predicting no change", "least_change_taken_as_resolved": "45%"}, "Tauc gap": {"bar": "missed, with an error in a change of 23%, against a bar of 9% and 39% for predicting no change", "least_change_taken_as_resolved": "26%"}, "mean bond length": {"bar": "missed, with an error in a change of 2.7% among films, against a bar of 2% and 22% for predicting no change", "least_change_taken_as_resolved": "4%"}, "mean coordination number": {"bar": "missed, with an error in a change of 13% (15% among films), against a bar of 10% and 69% for predicting no change", "least_change_taken_as_resolved": "17%"}}}, "atoms_in_the_cell": {"Al": 11, "N": 19, "O": 42, "Si": 27}, "density_g_per_cm3": 2.863, "youngs_modulus_gpa": 139.158, "mean_coordination": 4.132, "mean_bond_length_angstrom": 1.716, "formation_energy_ev_per_atom": -2.341, "static_dielectric_constant": 7.338, "refractive_index": 1.733, "tauc_gap_ev": 5.383, "bulk_modulus_gpa": 99.127, "shear_modulus_gpa": 54.958, "electronic_dielectric_constant": 2.949, "hse06_gap_between_levels_at_gamma_ev": 4.505, "failures": [], "structure_from_the_learned_potential": {"cubic_cell_side_angstrom": 10.513, "positions_angstrom": {"Al": [[3.083, 2.698, 7.082], [9.291, 7.191, 4.125], [5.052, 8.809, 5.953], [8.73, 1.231, 4.112], [2.553, 7.631, 0.718], [4.124, 6.198, 6.483], [2.304, 10.335, 0.813], [2.845, 2.487, 9.886], [7.05, 6.734, 9.247], [9.029, 0.307, 0.655], [9.928, 7.476, 7.42]], "N": [[9.455, 3.092, 8.081], [2.772, 1.435, 5.762], [3.711, 9.51, 7.067], [8.165, 7.064, 7.798], [8.721, 5.645, 3.122], [1.661, 0.294, 2.556], [2.105, 4.69, 1.754], [7.898, 7.906, 4.989], [3.854, 4.057, 10.082], [6.716, 9.419, 6.803], [3.426, 6.133, 8.185], [0.096, 1.276, 4.605], [2.379, 2.776, 3.573], [4.404, 4.174, 6.982], [8.999, 4.067, 5.367], [8.302, 1.978, 0.351], [6.203, 7.998, 10.333], [6.344, 4.743, 4.638], [7.964, 2.759, 3.198]], "O": [[0.859, 5.103, 4.044], [4.806, 4.412, 2.154], [10.044, 4.797, 0.777], [5.617, 10.22, 1.248], [1.653, 10.374, 9.664], [10.15, 9.07, 8.136], [0.861, 4.106, 6.357], [5.674, 7.13, 6.502], [10.131, 6.537, 5.723], [3.512, 1.274, 0.695], [3.824, 6.507, 1.024], [3.597, 1.614, 8.429], [5.168, 10.276, 9.208], [7.334, 8.232, 2.45], [4.828, 2.933, 4.693], [0.495, 5.5, 8.393], [1.427, 7.597, 7.37], [5.503, 1.12, 6.895], [7.619, 10.449, 3.894], [5.884, 2.253, 1.481], [1.318, 8.733, 1.377], [8.498, 9.267, 0.246], [1.555, 7.052, 9.988], [9.877, 0.743, 9.559], [4.366, 0.935, 3.242], [6.965, 3.453, 6.968], [10.411, 8.347, 3.48], [1.414, 9.528, 5.598], [8.134, 1.487, 5.972], [5.457, 8.943, 4.276], [7.437, 4.365, 1.13], [7.653, 1.137, 8.359], [9.706, 0.016, 2.195], [5.994, 5.398, 8.964], [8.239, 6.669, 0.449], [0.708, 0.804, 7.332], [0.139, 2.812, 2.353], [3.533, 5.128, 4.224], [3.297, 7.493, 5.597], [3.582, 9.046, 0.39], [1.227, 2.777, 0.044], [1.895, 3.225, 8.292]], "Si": [[7.539, 8.168, 0.863], [7.032, 8.957, 3.912], [0.419, 10.366, 8.638], [1.187, 0.648, 5.777], [1.857, 6.499, 8.561], [4.85, 1.064, 1.684], [0.468, 9.529, 2.561], [8.499, 3.032, 6.62], [7.417, 2.785, 1.55], [5.742, 3.753, 5.993], [4.946, 4.436, 3.722], [3.664, 4.919, 1.029], [8.756, 1.931, 9.237], [4.49, 4.91, 8.752], [2.436, 8.596, 6.436], [7.28, 7.81, 6.56], [0.482, 3.918, 7.943], [3.557, 1.833, 4.312], [4.422, 0.29, 7.893], [7.05, 0.511, 6.979], [1.024, 1.731, 3.208], [8.668, 5.384, 1.427], [2.195, 4.448, 3.435], [7.993, 4.314, 3.964], [5.162, 9.289, 10.483], [10.454, 4.965, 5.355], [0.734, 3.779, 1.177]]}}, "structure_relaxed_by_dft": {"cubic_cell_side_angstrom": 10.495, "positions_angstrom": {"Al": [[3.072, 2.71, 7.076], [9.275, 7.18, 4.117], [5.019, 8.769, 5.931], [8.721, 1.21, 4.079], [2.549, 7.621, 0.724], [4.111, 6.177, 6.446], [2.296, 10.319, 0.799], [2.843, 2.483, 9.874], [7.065, 6.716, 9.233], [9.011, 0.314, 0.668], [9.927, 7.434, 7.417]], "N": [[9.434, 3.092, 8.08], [2.763, 1.44, 5.764], [3.705, 9.494, 7.063], [8.162, 7.032, 7.779], [8.717, 5.633, 3.113], [1.647, 0.303, 2.535], [2.109, 4.694, 1.749], [7.876, 7.882, 4.976], [3.857, 4.048, 10.067], [6.686, 9.39, 6.789], [3.422, 6.121, 8.157], [0.094, 1.291, 4.594], [2.393, 2.776, 3.562], [4.403, 4.156, 6.977], [8.99, 4.053, 5.359], [8.281, 1.979, 0.36], [6.197, 7.983, 10.306], [6.345, 4.729, 4.641], [7.949, 2.75, 3.195]], "O": [[0.872, 5.102, 4.04], [4.797, 4.404, 2.16], [10.025, 4.792, 0.753], [5.61, 10.192, 1.256], [1.655, 10.359, 9.63], [10.127, 9.048, 8.112], [0.859, 4.087, 6.345], [5.661, 7.1, 6.477], [10.113, 6.525, 5.715], [3.506, 1.271, 0.698], [3.832, 6.51, 1.027], [3.586, 1.619, 8.42], [5.164, 10.272, 9.195], [7.324, 8.197, 2.446], [4.827, 2.922, 4.687], [0.472, 5.521, 8.352], [1.425, 7.59, 7.351], [5.492, 1.125, 6.875], [7.58, 10.43, 3.883], [5.864, 2.248, 1.482], [1.308, 8.718, 1.371], [8.499, 9.248, 0.259], [1.556, 7.019, 9.98], [9.855, 0.738, 9.557], [4.355, 0.918, 3.247], [6.962, 3.43, 6.955], [10.394, 8.335, 3.476], [1.405, 9.53, 5.59], [8.131, 1.462, 5.957], [5.426, 8.912, 4.254], [7.413, 4.366, 1.134], [7.64, 1.125, 8.342], [9.669, 0.041, 2.228], [5.996, 5.39, 8.948], [8.224, 6.656, 0.432], [0.673, 0.822, 7.322], [0.142, 2.834, 2.355], [3.538, 5.123, 4.243], [3.301, 7.502, 5.579], [3.57, 9.034, 0.373], [1.228, 2.767, 0.049], [1.896, 3.247, 8.293]], "Si": [[7.521, 8.154, 0.858], [7.005, 8.93, 3.904], [0.405, 10.349, 8.621], [1.174, 0.668, 5.771], [1.861, 6.494, 8.543], [4.839, 1.055, 1.692], [0.462, 9.521, 2.557], [8.494, 3.007, 6.605], [7.394, 2.785, 1.556], [5.736, 3.738, 5.991], [4.952, 4.435, 3.724], [3.671, 4.919, 1.024], [8.731, 1.929, 9.229], [4.49, 4.906, 8.739], [2.427, 8.596, 6.423], [7.27, 7.785, 6.552], [0.475, 3.921, 7.935], [3.554, 1.826, 4.318], [4.41, 0.296, 7.878], [7.035, 0.498, 6.96], [1.024, 1.743, 3.199], [8.655, 5.378, 1.419], [2.205, 4.45, 3.431], [7.983, 4.304, 3.959], [5.156, 9.274, 10.46], [10.437, 4.954, 5.34], [0.74, 3.788, 1.171]]}}, "run_times": ["melt and quench on the learned potential PET-MAD-S 1.6 (with VASP's single points, to correct its pressure), 6 runs (99 atoms): 6,253 to 10,341 s each on 4 vCPUs (AMD EPYC).", "r²SCAN+rVV10 relaxation in VASP, 6 runs (99 atoms): 274 to 391 s each on 16 vCPUs (AMD EPYC).", "r²SCAN response to a field in VASP, 4 runs (99 atoms): 786 to 1,030 s each on 16 vCPUs (AMD EPYC).", "r²SCAN+rVV10 force constants in VASP, 4 runs (99 atoms): 491 to 570 s each on 16 vCPUs (AMD EPYC).", "r²SCAN+rVV10 elastic constants in VASP, 6 runs (99 atoms): 644 to 953 s each on 16 vCPUs (AMD EPYC, Intel Xeon).", "HSE06 levels in VASP, 4 runs (99 atoms): 134 to 165 s each on 16 vCPUs (AMD EPYC, Intel Xeon).", "r²SCAN optical spectrum in VASP, 4 runs (99 atoms): 348 to 427 s each on 16 vCPUs (AMD EPYC, Intel Xeon)."]}